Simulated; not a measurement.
{"material": "amorphous Sb₁₉As₁₅Se₆₆", "nominal_atomic_percent": {"As": 15.0, "Sb": 19.0, "Se": 66.0}, "how_its_cells_were_made": "A learned potential (a NEP) cooled 6 melts of about 100 atoms (starting temperature 1200 K) at 0.7 K/ps, under 0.3 GPa, and another, PET-MAD, annealed them. VASP, in r²SCAN+rVV10 without spin, then relaxed each glass's atoms and volume at 0 K. The melts were cooled under a load, which was chosen to bring six trial glasses near their measured densities. So fast a quench leaves more disorder than a real glass has, and the composition may really crystallise or unmix.", "cell": "Number 3 of 6. One cell's values scatter about the glass's.", "atoms_in_the_cell": {"As": 15, "Sb": 19, "Se": 66}, "structure": {"method": "A learned potential's quench, last relaxed in r²SCAN+rVV10 by our DFT code.", "cubic_cell_side_angstrom": 14.264, "positions_angstrom": {"As": [[7.6, 9.97, 6.9], [1.44, 7.75, 12.73], [11.43, 11.31, 0.68], [1.47, 1.51, 10.86], [7.1, 0.54, 4.39], [1.93, 0.32, 7.3], [5.71, 9.08, 2.33], [4.46, 9.48, 12.49], [0.47, 4.74, 10.26], [8.08, 11.89, 2.01], [9.44, 6.74, 2.14], [10.57, 0.81, 5.12], [11.06, 0.81, 1.52], [9.77, 6.01, 12.66], [13.11, 9.84, 11.77]], "Sb": [[0.8, 4.61, 6.16], [4.15, 13.08, 0.82], [0.65, 2.27, 3.31], [2.3, 8.11, 6.28], [11.87, 9.72, 8.44], [14.01, 11.98, 6.52], [4.95, 1.03, 11.15], [11.55, 3.59, 8.01], [6.66, 4.77, 0.75], [11.81, 8.7, 4.47], [14.19, 13.58, 1.19], [3.46, 4.82, 2.93], [3.19, 10.78, 3.98], [5.45, 6.77, 7.23], [6.34, 11.12, 10.05], [6.79, 3.66, 8.92], [8.1, 1.24, 13.42], [4.23, 5.38, 11.76], [9.08, 6.84, 9.0]], "Se": [[6.64, 9.08, 11.63], [5.23, 3.01, 2.1], [2.73, 6.2, 7.98], [6.79, 13.99, 2.06], [13.81, 10.3, 3.74], [1.82, 13.77, 9.62], [9.89, 4.4, 9.82], [8.7, 7.5, 14.23], [10.3, 3.76, 0.33], [9.15, 2.18, 6.58], [6.42, 0.11, 9.14], [6.74, 10.49, 0.62], [10.17, 7.87, 11.15], [0.71, 6.75, 4.75], [13.99, 0.47, 6.41], [9.37, 12.4, 14.26], [13.13, 3.64, 4.57], [1.0, 10.17, 12.86], [5.33, 13.64, 5.59], [12.75, 12.68, 13.44], [0.04, 9.83, 1.44], [2.82, 13.17, 3.06], [9.93, 4.4, 6.16], [7.91, 7.67, 6.28], [8.83, 13.37, 5.18], [5.82, 10.76, 4.11], [12.69, 12.3, 8.95], [2.37, 12.23, 6.83], [10.66, 13.55, 8.54], [0.14, 9.62, 8.01], [11.92, 13.33, 2.9], [6.62, 13.56, 12.65], [11.54, 9.31, 13.49], [10.05, 1.1, 11.69], [8.76, 9.8, 9.01], [3.4, 9.48, 1.71], [12.92, 5.92, 8.02], [13.37, 1.31, 11.41], [11.89, 5.34, 13.96], [10.02, 2.16, 3.21], [3.26, 7.86, 10.96], [11.12, 7.11, 7.09], [7.38, 5.88, 3.02], [12.79, 3.6, 11.29], [4.27, 3.22, 9.47], [1.02, 2.86, 8.89], [6.22, 4.45, 6.48], [3.38, 1.25, 0.33], [1.36, 4.11, 1.59], [5.08, 0.96, 7.32], [10.99, 10.58, 6.09], [12.44, 6.67, 1.82], [6.52, 2.92, 12.12], [0.34, 7.48, 1.4], [9.57, 13.32, 10.55], [1.72, 4.57, 12.33], [13.29, 1.81, 0.95], [6.66, 6.06, 10.04], [5.35, 10.02, 7.86], [1.95, 13.87, 13.48], [2.83, 3.24, 4.96], [3.94, 11.41, 11.21], [4.45, 7.37, 4.9], [4.64, 6.31, 0.04], [9.58, 9.02, 3.05], [13.71, 7.46, 11.45]]}}, "density": {"method": "The volume that VASP's r²SCAN+rVV10 gave after the learned potential's quench.", "known_error": "It was about 4% under the measured density in 32 chalcogenide glasses and films.", "g_per_cm3": 4.95}, "thermal_conductivity": {"method": "Calculated by the harmonic theory of Allen and Feldman, in r²SCAN+rVV10 without spin, by our plane-wave PAW DFT code. That relaxed the cell's atoms again at its volume, to 0.003 eV/Å, and found its force constants by perturbation theory, at 300 eV and Γ. They were interpolated to 4×4×4 wavevectors. The long-ranged forces of the Born charges are left out in this cell, where the filled and empty levels at that k-point, which may be a defect's, lie within 0.5 eV, and the levels there are smeared by 0.05 eV. A mode's diffusivity sums its couplings to the others by the heat flux, and we gave that sum's delta function a Gaussian's standard deviation of 0.35 meV, which is four spacings of the lower half of the modes. The modes have Bose–Einstein statistics, and the structure is frozen at every temperature. Anharmonicity, the long free paths of sound waves, any electrons' heat and a film's interfaces are left out.", "known_error": "It usually reads low, and it failed its check on changes. For about 35 chalcogenide glasses and films at room temperature, it gave a median of about 0.75 of the measured value, and 0.6 to 1.15 for eight in ten. Most bulk selenides read about 0.7, as did Ge₂Sb₂Te₅, the best-measured film, while one laboratory's films and two Te-rich glasses mostly read high. It followed the changes among bulk Ge–Ga–Se glasses, but among like tellurides it did worse than assuming none. Other temperatures are unchecked, and many such glasses soften or crystallise below 600 K.", "at_300_k_w_per_m_k": 0.162, "along_x_y_and_z_at_300_k_w_per_m_k": [0.182, 0.151, 0.152], "by_temperature_w_per_m_k": {"100 K": 0.147, "150 K": 0.155, "200 K": 0.159, "250 K": 0.161, "300 K": 0.162, "400 K": 0.163, "500 K": 0.163, "600 K": 0.163}}, "run_times": ["r²SCAN+rVV10 relaxation, perturbation theory and Allen–Feldman sums in our DFT code (100 atoms): 760 s on 16 vCPUs (AMD EPYC)."]}